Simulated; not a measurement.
{"formula": "HfZrIr4Zn2", "space_group": "P4/mmm", "property": "orbital make-up of the electronic states", "method": {"name": "r²SCAN, with Löwdin's projections of the states", "program": "our DFT code", "known_error": "In our tests on 61 crystals, our DFT code and VASP agreed within 0.05 eV on a centre and 1 point on a share nine times in ten, but another choice of orbitals often changes a share by 10 to 60% of itself, and typically moves a centre by 0.1 eV, or by 0.3 for an early metal's d and 0.7 for a metal's p."}, "notes": ["Our DFT code projects the states on free atoms' orbitals, made orthogonal by Löwdin's method, and our own script averages over energy, so counts and shares are approximate.", "A shell's centre is the mean energy of the middle 80% of its filled states, over all its element's atoms, and its marks are the means around their 10% and 90% points. Its count includes its share of the bonds, so a formally empty shell has one too.", "In our tests against measurement (in arXiv:1505.05245 and arXiv:2007.11150), r²SCAN put the d states of Zn and Cd 1.6 to 3.2 eV too high.", "Energies are from the Fermi level, and states are counted down to −12 eV, or −17 for Hf 5d, Zr 4d and Zn 3d. A shell may have gaps between its marks, so its centre is a mean and needn't be a level. Weight in a distant band can pull a mark far out, and the centre too.", "Densities of states are of both spins, and are converged to about 5%, except beside narrow peaks and in dips. Those at the Fermi level are averaged over about 0.1 eV, so beside a steep edge they take in its tail.", "The rest of the states lies in shells that aren't named, such as most elements' outer s, or in no orbital, as between the atoms. Most metals' empty p shells aren't projected on, so their neighbours' counts and shares take in part of that weight.", "These states are calculated without spin–orbit coupling, which would split Hf 5d and Ir 5d."], "structure": {"cell": {"a": 4.445, "c": 6.285}, "sites": [["Hf", "1a", 0, 0, 0], ["Zr", "1d", 0.5, 0.5, 0.5], ["Ir", "4i", 0, 0.5, 0.2481], ["Zn", "1b", 0, 0, 0.5], ["Zn", "1c", 0.5, 0.5, 0]], "relaxed_in": "r²SCAN", "starting_structure": "a calculated one from the Open Quantum Materials Database"}, "values": {"filled_shells": {"Hf 5d": {"electrons_per_atom": 3.1, "centre_eV": -3.82, "lower_mark_eV": -6.6, "upper_mark_eV": -1.3}, "Zr 4d": {"electrons_per_atom": 3.1, "centre_eV": -3.72, "lower_mark_eV": -6.5, "upper_mark_eV": -1.3}, "Ir 5d": {"electrons_per_atom": 8.1, "centre_eV": -3.34, "lower_mark_eV": -5.5, "upper_mark_eV": -1.7}, "Zn 3d": {"electrons_per_atom": 10.0, "centre_eV": -7.49, "lower_mark_eV": -7.7, "upper_mark_eV": -6.6}}, "states_at_the_fermi_level_per_eV_per_atom": 0.074, "mean_states_per_eV_per_atom_in_ranges_from_the_fermi_level": {"−1.5 to 0 eV": 0.31, "−0.3 to 0 eV": 0.043, "0 to 0.3 eV": 0.19, "0 to 1.5 eV": 0.53}, "shares_at_the_fermi_level_percent": {"Ir 5d": 67, "Zr 4d": 11, "Hf 5d": 9, "Zn 3d": 1, "the rest": 12}, "states_at_the_fermi_level_per_eV_per_atom_of_its_element": {"Hf 5d": 0.054, "Zr 4d": 0.064, "Ir 5d": 0.099, "Zn 3d": 0.002}}, "ground_state": {"method": "r²SCAN", "program": "our DFT code", "energy_above_hull_meV_per_atom": 0, "magnetic_order": "none"}, "notes_on_the_results": {"notes": ["Within 1.5 eV of the Fermi level the density of states, per eV and atom and averaged over about 0.1 eV, is highest (0.93) at +0.50 eV. Within 1.5 eV of the Fermi level it is lowest (0.039) at −0.15 eV."]}, "run_times": {"this_property": ["Our DFT code, r²SCAN single point with density of states (8 atoms, 384 k-points, 2,475-point k-mesh for the density of states): 16 s on 16 vCPUs (AMD EPYC)."]}}